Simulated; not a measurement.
{"material": "amorphous In₅₇Zn₄₃ oxide", "family": "amorphous oxide semiconductors", "design": {"base": "In", "second": "Zn", "second_percent": 43, "third": null, "third_percent": 0, "fourth": null, "fourth_percent": 0}, "nominal_atomic_percent": {"In": 24.95, "O": 56.24, "Zn": 18.82}, "method": "One cell of this glass, which learned potentials quenched from the melt and DFT then relaxed. One cell's values scatter about the glass's. Springs kept the hot anions from pairing. So fast a quench leaves more disorder than a real glass has, and the composition may really crystallise or unmix. VASP then calculated the cells in r²SCAN+rVV10 at one k-point, without spin. A cell counts as relaxed if no force is over 0.15 eV/Å. A learned potential proposes how the ions follow a strain or a field, and directions in which it slides are pinned. That can leave one cell's modulus a fifth too high. The moduli are Voigt's averages, an upper bound. Neighbours are counted within 1.32 times the cation's usual distance to its three nearest anions, and their means are over the cations. The mean bond length averages each kind of bond's median. The formation energy is from the elements' crystals and molecules, whose runs had their own cutoff and k-meshes, with no correction. The electrons' responses are plain r²SCAN's. ε∞ is from our DFT code, by perturbation theory on a 3×3×3 mesh, with the cells as VASP had relaxed them. The ions' part of κ is VASP's, with Born charges from a finite field at one k-point. The spectrum is VASP's, of independent electrons on a 3×3×3 mesh, with the empty bands raised by HSE06's shift. Tauc's line is fitted where α is 30,000 to 200,000 per cm, and no gap is given where it ends well below the cells' lowest transitions. The index is at 633 nm, from our DFT code's ε∞, with that spectrum's dispersion.", "check_against_measurements": {"summary": "Against measurements on dense films and bulk glasses of oxides and oxynitrides, this method's mean error, and its root-mean-square error in a change, were: density 1% low and 5% (45 cases); Young's modulus 18% low and 21% (29 cases); index 1% high and 3% (34 cases); dielectric constant κ 3% low and 37% (76 cases); Tauc gap 13% low and 23% (31 cases, and 1 with no value). Over amorphous materials of all sorts, they were 1% high and 2% for 50 bond lengths, and 1% high and 13% for 53 coordination numbers. No formation energy or thermal conductivity was compared. Those cases had ε∞ from VASP's finite field at one k-point, so the index and κ with our DFT code's ε∞ haven't been compared with measurements.", "properties": {"density": {"bar": "met", "least_change_taken_as_resolved": "12%"}, "Young's modulus": {"bar": "missed, with an error in a change of 21% (23% among films), against a bar of 11% and 64% for predicting no change", "least_change_taken_as_resolved": "26%"}, "refractive index": {"bar": "missed, with an error in a change of 4.1% among films, against a bar of 3.5% and 19% for predicting no change", "least_change_taken_as_resolved": "7%"}, "dielectric constant κ": {"bar": "missed, with an error in a change of 37% (45% among films), against a bar of 15% and 90% for predicting no change", "least_change_taken_as_resolved": "57%"}, "mean bond length": {"bar": "missed, with an error in a change of 2.7% among films, against a bar of 2% and 22% for predicting no change", "least_change_taken_as_resolved": "4%"}, "mean coordination number": {"bar": "missed, with an error in a change of 13% (15% among films), against a bar of 10% and 69% for predicting no change", "least_change_taken_as_resolved": "17%"}}}, "atoms_in_the_cell": {"In": 26, "O": 58, "Zn": 19}, "density_g_per_cm3": 6.639, "youngs_modulus_gpa": 117.728, "mean_coordination": 5.044, "mean_bond_length_angstrom": 2.103, "formation_energy_ev_per_atom": -1.702, "static_dielectric_constant": 14.156, "refractive_index": 2.236, "bulk_modulus_gpa": 120.795, "shear_modulus_gpa": 44.008, "electronic_dielectric_constant": 4.612, "hse06_gap_between_levels_at_gamma_ev": 2.096, "failures": [], "structure_from_the_learned_potential": {"cubic_cell_side_angstrom": 10.899, "positions_angstrom": {"In": [[6.498, 1.132, 9.899], [9.532, 5.292, 0.047], [4.155, 3.538, 8.007], [9.402, 5.228, 6.652], [6.696, 4.564, 9.694], [2.253, 0.511, 9.084], [3.351, 8.499, 3.698], [3.459, 0.556, 5.979], [3.815, 5.611, 2.105], [8.54, 8.225, 3.331], [2.289, 5.512, 5.011], [9.093, 9.964, 0.846], [0.728, 10.025, 6.658], [9.622, 10.794, 8.858], [7.857, 2.501, 1.741], [3.981, 6.326, 9.811], [7.621, 2.072, 6.766], [2.643, 2.767, 3.25], [0.867, 7.591, 1.902], [6.551, 6.97, 1.031], [2.749, 0.101, 1.438], [0.274, 2.103, 0.815], [1.104, 2.514, 6.497], [1.141, 8.141, 9.826], [3.616, 8.3, 6.867], [1.328, 5.4, 8.087]], "O": [[2.785, 10.119, 7.528], [5.099, 7.162, 2.698], [2.403, 9.776, 10.482], [5.696, 8.201, 7.354], [10.779, 3.816, 7.563], [1.835, 8.648, 5.469], [2.325, 6.82, 0.336], [7.533, 10.711, 6.445], [7.477, 8.826, 1.609], [8.086, 4.049, 7.913], [2.638, 3.977, 1.451], [2.24, 1.634, 10.793], [8.238, 1.491, 8.742], [10.504, 8.41, 0.455], [4.39, 9.714, 1.858], [10.72, 6.343, 9.358], [2.766, 4.543, 9.507], [5.37, 7.85, 10.332], [3.907, 6.967, 5.309], [9.246, 1.825, 5.469], [2.918, 1.879, 7.588], [10.839, 3.654, 10.369], [8.199, 9.361, 9.557], [6.795, 0.253, 3.703], [5.182, 10.563, 9.519], [2.659, 4.376, 6.728], [7.295, 0.678, 0.878], [8.099, 3.599, 10.875], [1.348, 0.672, 5.286], [4.174, 1.703, 1.869], [0.052, 5.565, 1.492], [6.617, 3.226, 3.205], [10.176, 0.53, 10.795], [1.298, 1.287, 2.473], [7.12, 8.265, 4.805], [1.746, 9.454, 2.638], [10.374, 7.343, 3.526], [3.837, 4.468, 3.901], [2.254, 6.664, 3.188], [8.002, 6.159, 2.466], [10.769, 9.058, 8.392], [9.187, 4.667, 4.648], [4.045, 1.943, 4.618], [6.357, 5.305, 5.433], [8.376, 6.995, 7.289], [5.305, 5.358, 8.356], [0.466, 6.123, 6.203], [9.863, 9.369, 5.612], [5.272, 2.832, 9.808], [0.378, 0.885, 7.966], [1.099, 3.53, 4.554], [9.572, 10.233, 2.995], [4.332, 9.763, 5.125], [2.577, 7.227, 8.422], [5.22, 5.31, 0.456], [5.641, 2.622, 6.696], [9.792, 2.793, 2.306], [7.881, 6.349, 10.264]], "Zn": [[1.494, 4.885, 0.171], [3.818, 2.873, 0.284], [8.717, 0.133, 4.659], [6.329, 9.025, 8.957], [8.197, 8.778, 6.49], [4.295, 9.334, 10.808], [6.206, 10.277, 2.06], [6.19, 10.021, 5.23], [5.143, 3.719, 5.14], [0.145, 7.761, 5.26], [0.527, 10.711, 3.59], [7.389, 4.876, 3.835], [9.536, 3.084, 8.981], [9.116, 7.612, 9.069], [10.132, 2.952, 4.195], [5.698, 6.905, 4.536], [5.467, 1.618, 3.323], [9.943, 5.465, 3.087], [6.429, 6.392, 7.105]]}}, "structure_relaxed_by_dft": {"cubic_cell_side_angstrom": 10.884, "positions_angstrom": {"In": [[6.489, 1.132, 9.884], [9.508, 5.284, 0.074], [4.151, 3.538, 7.99], [9.377, 5.216, 6.65], [6.692, 4.558, 9.675], [2.253, 0.517, 9.071], [3.359, 8.494, 3.682], [3.466, 0.564, 5.978], [3.798, 5.613, 2.092], [8.534, 8.215, 3.318], [2.29, 5.508, 5.004], [9.064, 9.957, 0.831], [0.734, 10.015, 6.64], [9.606, 10.788, 8.831], [7.842, 2.482, 1.747], [3.976, 6.321, 9.795], [7.611, 2.068, 6.751], [2.641, 2.766, 3.242], [0.866, 7.589, 1.903], [6.544, 6.953, 1.032], [2.734, 0.103, 1.436], [0.274, 2.108, 0.81], [1.093, 2.511, 6.486], [1.131, 8.131, 9.808], [3.609, 8.288, 6.857], [1.316, 5.389, 8.08]], "O": [[2.782, 10.106, 7.52], [5.096, 7.159, 2.689], [2.388, 9.764, 10.468], [5.687, 8.203, 7.335], [10.756, 3.805, 7.554], [1.837, 8.63, 5.459], [2.34, 6.822, 0.345], [7.526, 10.695, 6.461], [7.466, 8.803, 1.601], [8.056, 4.048, 7.905], [2.624, 3.968, 1.448], [2.237, 1.636, 10.776], [8.231, 1.496, 8.729], [10.485, 8.405, 0.454], [4.37, 9.695, 1.861], [10.711, 6.33, 9.362], [2.766, 4.536, 9.49], [5.367, 7.839, 10.318], [3.909, 6.953, 5.306], [9.245, 1.812, 5.468], [2.91, 1.885, 7.578], [10.819, 3.658, 10.36], [8.188, 9.364, 9.554], [6.79, 0.234, 3.702], [5.165, 10.556, 9.496], [2.654, 4.378, 6.721], [7.285, 0.663, 0.875], [8.08, 3.591, 10.874], [1.355, 0.679, 5.274], [4.168, 1.694, 1.86], [0.062, 5.567, 1.496], [6.604, 3.208, 3.212], [10.164, 0.535, 10.771], [1.284, 1.293, 2.471], [7.13, 8.243, 4.807], [1.739, 9.446, 2.637], [10.361, 7.337, 3.522], [3.837, 4.47, 3.887], [2.25, 6.66, 3.188], [8.006, 6.137, 2.449], [10.75, 9.049, 8.369], [9.182, 4.652, 4.649], [4.035, 1.937, 4.605], [6.367, 5.289, 5.428], [8.366, 6.984, 7.292], [5.293, 5.36, 8.345], [0.456, 6.107, 6.199], [9.854, 9.37, 5.594], [5.266, 2.832, 9.786], [0.378, 0.889, 7.949], [1.106, 3.538, 4.546], [9.551, 10.225, 2.975], [4.323, 9.756, 5.117], [2.567, 7.221, 8.411], [5.215, 5.296, 0.457], [5.627, 2.605, 6.687], [9.775, 2.811, 2.294], [7.869, 6.343, 10.253]], "Zn": [[1.489, 4.885, 0.165], [3.816, 2.884, 0.275], [8.697, 0.121, 4.649], [6.328, 9.011, 8.944], [8.2, 8.761, 6.493], [4.283, 9.321, 10.784], [6.192, 10.243, 2.054], [6.183, 9.986, 5.243], [5.145, 3.708, 5.119], [0.139, 7.743, 5.262], [0.514, 10.701, 3.586], [7.389, 4.862, 3.826], [9.519, 3.079, 8.979], [9.101, 7.603, 9.072], [10.133, 2.935, 4.183], [5.698, 6.889, 4.526], [5.455, 1.587, 3.321], [9.955, 5.449, 3.103], [6.416, 6.388, 7.092]]}}, "run_times": ["melt and quench on the learned potential PET-MAD-S 1.6, 2 runs (98 atoms): 2,849 to 3,871 s each on 16 vCPUs (AMD EPYC).", "r²SCAN response to a field in our DFT code, 4 runs (96 to 103 atoms): 30 to 36 s each on one H100."]}